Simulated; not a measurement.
{"series": "GaN with 4 X on cation sites and 4 Hf on cation sites, in a cell of 48 formula units, as a film at +2% strain", "what_changes": "the element X", "about": "These values are gathered from the members' own records, and the series may have further members that aren't given here. A pair of members is compared in the methods that have both. The methods disagree on it if two put it in opposite orders, each by more than any stated margin, and it's otherwise too close to tell if one is within that margin. Signs are counted likewise. A percentage is null where the mean size is within the margin. Agreement between methods doesn't show that they're right.", "quantities": [{"quantity": "the wurtzite phase's gap, in eV", "methods_and_checks": ["DFT, from structures that the learned potential PET-MAD proposed. Each semilocal functional has its own relaxations, and any other method is a single point on those of r²SCAN+rVV10. A film is a bulk cell, strained from its own composition's stress-free wurtzite phase. The gap counts a defect's level. The nearest checks against measurements follow. The HSE06 gap, against AlScN, AlBN, AlYN and ZnMgO films: 12% off on 13 values (mark 10%); the changes are 39% off; 7 of 8 go the right way. This missed our marks."], "members": [{"member": "Mg", "r²SCAN+rVV10": 2.06, "r²SCAN": 2.06, "PBEsol": 1.6, "LDA": 1.81, "HSE06": 2.89}, {"member": "Ca", "r²SCAN+rVV10": 1.88, "r²SCAN": 1.88, "PBEsol": 1.45, "LDA": 1.65, "HSE06": 2.75}, {"member": "Zn", "r²SCAN+rVV10": 1.85, "r²SCAN": 1.85, "PBEsol": 1.42, "LDA": 1.63, "HSE06": 2.73}], "agreement": {"margin": 0.03, "all methods": {"on_each_member's_sign": {"agree": 3, "disagree": 0}, "on_each_pair's_order": {"agree": 2, "disagree": 0, "too_close_to_tell": 1}}, "r²SCAN against r²SCAN+rVV10": {"on_each_member's_sign": {"agree": 3, "disagree": 0}, "on_each_pair's_order": {"agree": 2, "disagree": 0, "too_close_to_tell": 1}, "mean_difference": 0.0, "mean_absolute_difference_as_percent_of_the_mean_size": 0.0, "mean_absolute_difference_in_changes_between_members_as_percent_of_their_mean_size": 0.0}, "PBEsol against r²SCAN+rVV10": {"on_each_member's_sign": {"agree": 3, "disagree": 0}, "on_each_pair's_order": {"agree": 2, "disagree": 0, "too_close_to_tell": 1}, "mean_difference": -0.44, "mean_absolute_difference_as_percent_of_the_mean_size": 22.8, "mean_absolute_difference_in_changes_between_members_as_percent_of_their_mean_size": 14.3}, "LDA against r²SCAN+rVV10": {"on_each_member's_sign": {"agree": 3, "disagree": 0}, "on_each_pair's_order": {"agree": 2, "disagree": 0, "too_close_to_tell": 1}, "mean_difference": -0.233, "mean_absolute_difference_as_percent_of_the_mean_size": 12.1, "mean_absolute_difference_in_changes_between_members_as_percent_of_their_mean_size": 14.3}, "HSE06 against r²SCAN+rVV10": {"on_each_member's_sign": {"agree": 3, "disagree": 0}, "on_each_pair's_order": {"agree": 2, "disagree": 0, "too_close_to_tell": 1}, "mean_difference": 0.86, "mean_absolute_difference_as_percent_of_the_mean_size": 44.6, "mean_absolute_difference_in_changes_between_members_as_percent_of_their_mean_size": 23.8}}}, {"quantity": "the barrier to uniform reversal by the layered hexagonal structure, in meV per formula unit", "methods_and_checks": ["DFT, from structures that the learned potential PET-MAD proposed. Each semilocal functional has its own relaxations, and any other method is a single point on those of r²SCAN+rVV10. A film is a bulk cell, strained from its own composition's stress-free wurtzite phase. A barrier is its top over the starting state, so it leaves out the larger climb from any lower structure on the way. Barriers have no measured values. The nearest checks against measurements follow, for r²SCAN+rVV10. The steepest slope of a uniform reversal's energy against its polarisation, in stress-free cells, against alloy films' coercive fields: 4.0 times as large on 9 values (mark 50%). This missed our marks. In clamped AlScN it's 6 times. Films switch by nuclei and moving walls. That slope's relative changes, against those of coercive fields: the changes are 39% off; 12 of 14 go the right way. This met our marks."], "members": [{"member": "Mg", "r²SCAN+rVV10": 342.7, "r²SCAN": 345.9, "PBEsol": 325.3, "LDA": 338.5, "HSE06": 351.7}, {"member": "Ca", "r²SCAN+rVV10": 345.9, "r²SCAN": 350.0, "PBEsol": 324.2, "LDA": 335.6, "HSE06": 357.8}, {"member": "Zn", "r²SCAN+rVV10": 359.8, "r²SCAN": 362.1, "PBEsol": 341.2, "LDA": 356.8, "HSE06": 368.6}], "agreement": {"margin": 2.0, "all methods": {"on_each_member's_sign": {"agree": 3, "disagree": 0}, "on_each_pair's_order": {"agree": 2, "disagree": 1}}, "r²SCAN against r²SCAN+rVV10": {"on_each_member's_sign": {"agree": 3, "disagree": 0}, "on_each_pair's_order": {"agree": 3, "disagree": 0}, "mean_difference": 3.2, "mean_absolute_difference_as_percent_of_the_mean_size": 0.9, "mean_absolute_difference_in_changes_between_members_as_percent_of_their_mean_size": 10.5}, "PBEsol against r²SCAN+rVV10": {"on_each_member's_sign": {"agree": 3, "disagree": 0}, "on_each_pair's_order": {"agree": 2, "disagree": 0, "too_close_to_tell": 1}, "mean_difference": -19.2, "mean_absolute_difference_as_percent_of_the_mean_size": 5.5, "mean_absolute_difference_in_changes_between_members_as_percent_of_their_mean_size": 25.1}, "LDA against r²SCAN+rVV10": {"on_each_member's_sign": {"agree": 3, "disagree": 0}, "on_each_pair's_order": {"agree": 2, "disagree": 1}, "mean_difference": -5.83, "mean_absolute_difference_as_percent_of_the_mean_size": 1.7, "mean_absolute_difference_in_changes_between_members_as_percent_of_their_mean_size": 42.7}, "HSE06 against r²SCAN+rVV10": {"on_each_member's_sign": {"agree": 3, "disagree": 0}, "on_each_pair's_order": {"agree": 3, "disagree": 0}, "mean_difference": 9.9, "mean_absolute_difference_as_percent_of_the_mean_size": 2.8, "mean_absolute_difference_in_changes_between_members_as_percent_of_their_mean_size": 18.1}}}, {"quantity": "the barrier on the lowest free path found, in meV per formula unit", "methods_and_checks": ["DFT, from structures that the learned potential PET-MAD proposed. Each semilocal functional has its own relaxations, and any other method is a single point on those of r²SCAN+rVV10. A film is a bulk cell, strained from its own composition's stress-free wurtzite phase. A barrier is its top over the starting state, so it leaves out the larger climb from any lower structure on the way. On a free path the rows of atoms needn't reverse in step, so its barrier depends on the cell's size. The main method is r²SCAN+rVV10. The other methods have only the saddle that is highest in the main one. Barriers have no measured values. The nearest checks against measurements follow, for r²SCAN+rVV10. The steepest slope of a uniform reversal's energy against its polarisation, in stress-free cells, against alloy films' coercive fields: 4.0 times as large on 9 values (mark 50%). This missed our marks. In clamped AlScN it's 6 times. Films switch by nuclei and moving walls. That slope's relative changes, against those of coercive fields: the changes are 39% off; 12 of 14 go the right way. This met our marks."], "members": [{"member": "Mg", "r²SCAN+rVV10": 93.7, "r²SCAN": 89.0, "PBEsol": 87.6, "LDA": 93.3, "HSE06": 87.3}, {"member": "Ca", "r²SCAN+rVV10": 83.2, "r²SCAN": 79.2, "PBEsol": 77.3, "LDA": 82.3, "HSE06": 77.9}, {"member": "Zn", "note": "Its own record lists a doubt. ", "r²SCAN+rVV10": 99.6, "r²SCAN": 94.5, "PBEsol": 93.3, "LDA": 99.6, "HSE06": 93.0}], "agreement": {"margin": 2.0, "all methods": {"on_each_member's_sign": {"agree": 3, "disagree": 0}, "on_each_pair's_order": {"agree": 3, "disagree": 0}}, "r²SCAN against r²SCAN+rVV10": {"on_each_member's_sign": {"agree": 3, "disagree": 0}, "on_each_pair's_order": {"agree": 3, "disagree": 0}, "mean_difference": -4.6, "mean_absolute_difference_as_percent_of_the_mean_size": 5.0, "mean_absolute_difference_in_changes_between_members_as_percent_of_their_mean_size": 6.7}, "PBEsol against r²SCAN+rVV10": {"on_each_member's_sign": {"agree": 3, "disagree": 0}, "on_each_pair's_order": {"agree": 3, "disagree": 0}, "mean_difference": -6.1, "mean_absolute_difference_as_percent_of_the_mean_size": 6.6, "mean_absolute_difference_in_changes_between_members_as_percent_of_their_mean_size": 2.4}, "LDA against r²SCAN+rVV10": {"on_each_member's_sign": {"agree": 3, "disagree": 0}, "on_each_pair's_order": {"agree": 3, "disagree": 0}, "mean_difference": -0.433, "mean_absolute_difference_as_percent_of_the_mean_size": 0.5, "mean_absolute_difference_in_changes_between_members_as_percent_of_their_mean_size": 5.5}, "HSE06 against r²SCAN+rVV10": {"on_each_member's_sign": {"agree": 3, "disagree": 0}, "on_each_pair's_order": {"agree": 3, "disagree": 0}, "mean_difference": -6.1, "mean_absolute_difference_as_percent_of_the_mean_size": 6.6, "mean_absolute_difference_in_changes_between_members_as_percent_of_their_mean_size": 7.9}}}, {"quantity": "the polarisation that reverses by the layered hexagonal structure, in μC/cm²", "methods_and_checks": ["DFT, from structures that the learned potential PET-MAD proposed. Each semilocal functional has its own relaxations, and any other method is a single point on those of r²SCAN+rVV10. A film is a bulk cell, strained from its own composition's stress-free wurtzite phase. The nearest checks against measurements follow, for r²SCAN+rVV10. The polarisation, against the remanent one of AlScN, AlBN, AlYN, AlGdN, GaScN and ZnMgO films: 7% off on 15 values (mark 10%); the changes are 37% off; 6 of 6 go the right way. This met our marks."], "members": [{"member": "Mg", "r²SCAN+rVV10": 118.0, "r²SCAN": 117.9, "PBEsol": 117.8, "LDA": 119.9}, {"member": "Ca", "r²SCAN+rVV10": 115.0, "r²SCAN": 114.9, "PBEsol": 114.9, "LDA": 116.9}, {"member": "Zn", "r²SCAN+rVV10": 119.0, "r²SCAN": 118.8, "PBEsol": 118.8, "LDA": 121.0}], "agreement": {"margin": 0.3, "all methods": {"on_each_member's_sign": {"agree": 3, "disagree": 0}, "on_each_pair's_order": {"agree": 3, "disagree": 0}}, "r²SCAN against r²SCAN+rVV10": {"on_each_member's_sign": {"agree": 3, "disagree": 0}, "on_each_pair's_order": {"agree": 3, "disagree": 0}, "mean_difference": -0.133, "mean_absolute_difference_as_percent_of_the_mean_size": 0.1, "mean_absolute_difference_in_changes_between_members_as_percent_of_their_mean_size": 2.5}, "PBEsol against r²SCAN+rVV10": {"on_each_member's_sign": {"agree": 3, "disagree": 0}, "on_each_pair's_order": {"agree": 3, "disagree": 0}, "mean_difference": -0.167, "mean_absolute_difference_as_percent_of_the_mean_size": 0.1, "mean_absolute_difference_in_changes_between_members_as_percent_of_their_mean_size": 2.5}, "LDA against r²SCAN+rVV10": {"on_each_member's_sign": {"agree": 3, "disagree": 0}, "on_each_pair's_order": {"agree": 3, "disagree": 0}, "mean_difference": 1.93, "mean_absolute_difference_as_percent_of_the_mean_size": 1.6, "mean_absolute_difference_in_changes_between_members_as_percent_of_their_mean_size": 2.5}}}]}